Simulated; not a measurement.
{"series": "Responses to fields and strains: Hf0.5Zr0.5O2 with n Y on cation sites, n Ga on cation sites and n anion vacancies, in a cell of 32 formula units, stress-free", "what_changes": "the number n", "about": "These values are gathered from the members' own records, and the series may have further members that aren't given here. A pair of members is compared in the methods that have both. The methods disagree on it if two put it in opposite orders, each by more than any stated margin, and it's otherwise too close to tell if one is within that margin. Signs are counted likewise. A percentage is null where the mean size is within the margin. Agreement between methods doesn't show that they're right.", "quantities": [{"quantity": "the polar phase's mean static permittivity", "methods_and_checks": ["DFT, for one domain at 0 K, from structures that the learned potential PET-MAD proposed. Each functional has its own relaxations. Against measurements, the static permittivity of stress-free cells in r²SCAN+rVV10 had errors of −31 to +145% (8 values) in HfO2 and its alloys and −11 to +27% (6 values) in ZrO2 and its alloys."], "members": [{"member": "n = 0 (Hf16Zr16O64)", "r²SCAN+rVV10": 22.9, "r²SCAN": 23.6, "PBEsol": 24.2, "LDA": 22.7, "HSE06": 22.7}, {"member": "n = 1 (Hf15Zr15YGaO63)", "r²SCAN+rVV10": 23.7, "PBEsol": 24.9, "LDA": 23.7, "HSE06": 23.3}, {"member": "n = 2 (Hf14Zr14Y2Ga2O62)", "note": "Its own record lists a doubt. In HSE06 the polar cell would deform if it were wholly free, so its permittivity is only that of a held cell.", "r²SCAN+rVV10": 23.8, "r²SCAN": 24.4, "PBEsol": 24.7, "LDA": 26.1}]}, {"quantity": "the polar phase's e33, in C/m²", "methods_and_checks": ["DFT, for one domain at 0 K, from structures that the learned potential PET-MAD proposed. Each functional has its own relaxations. Signs are for an axis along the polarisation, as counted from the fluorite structure. This quantity wasn't checked against measurements in HfO2 or ZrO2."], "members": [{"member": "n = 0 (Hf16Zr16O64)", "r²SCAN+rVV10": -1.52, "r²SCAN": -1.37, "PBEsol": -1.44, "LDA": -1.61, "HSE06": -1.35}, {"member": "n = 1 (Hf15Zr15YGaO63)", "r²SCAN+rVV10": -1.26, "r²SCAN": -1.14, "PBEsol": -1.19, "LDA": -1.29}, {"member": "n = 2 (Hf14Zr14Y2Ga2O62)", "note": "Its own record lists a doubt. In HSE06 the polar cell would deform if it were wholly free.", "r²SCAN": -0.94, "PBEsol": -1.03, "LDA": -0.88}]}, {"quantity": "the polar phase's d33 with its plane clamped, in pm/V", "methods_and_checks": ["DFT, for one domain at 0 K, from structures that the learned potential PET-MAD proposed. Each functional has its own relaxations. Signs are for an axis along the polarisation, as counted from the fluorite structure. This quantity wasn't checked against measurements in HfO2 or ZrO2."], "members": [{"member": "n = 0 (Hf16Zr16O64)", "r²SCAN+rVV10": -3.88, "r²SCAN": -3.48, "PBEsol": -3.82, "LDA": -4.16, "HSE06": -3.32}, {"member": "n = 1 (Hf15Zr15YGaO63)", "r²SCAN+rVV10": -3.21, "r²SCAN": -2.91, "PBEsol": -3.15, "LDA": -3.26, "HSE06": -2.74}, {"member": "n = 2 (Hf14Zr14Y2Ga2O62)", "note": "Its own record lists a doubt. In HSE06 the polar cell would deform if it were wholly free.", "r²SCAN": -2.25, "PBEsol": -2.67, "LDA": -1.4}]}, {"quantity": "the tetragonal phase's mean static permittivity", "methods_and_checks": ["DFT, for one domain at 0 K, from structures that the learned potential PET-MAD proposed. Each functional has its own relaxations. Against measurements, the static permittivity of stress-free cells in r²SCAN+rVV10 had errors of −31 to +145% (8 values) in HfO2 and its alloys and −11 to +27% (6 values) in ZrO2 and its alloys."], "members": [{"member": "n = 0 (Hf16Zr16O64)", "r²SCAN+rVV10": 60.2, "r²SCAN": 77.3, "PBEsol": 63.4, "LDA": 46.2, "HSE06": 62.9}, {"member": "n = 1 (Hf15Zr15YGaO63)", "note": "In r²SCAN+rVV10, r²SCAN, PBEsol and HSE06 the tetragonal cell has distorted with the cell's own period, and only 69 to 72% of the Hf and Zr that could have eight bonds keep them. That can halve its permittivity. The other methods are in a less distorted form. The tetragonal phase's ions don't respond linearly to fields of ±1 MV/cm in r²SCAN+rVV10, so its linear values may hold only for much smaller ones.", "r²SCAN+rVV10": 41.9, "r²SCAN": 41.8, "PBEsol": 45.1, "LDA": 39.7, "HSE06": 38.6}, {"member": "n = 2 (Hf14Zr14Y2Ga2O62)", "note": "In r²SCAN+rVV10, r²SCAN, PBEsol and HSE06 the tetragonal cell has distorted with the cell's own period, and only 57 to 71% of the Hf and Zr that could have eight bonds keep them. That can halve its permittivity. In r²SCAN+rVV10 the tetragonal cell would deform if it were wholly free, so its permittivity is only that of a held cell. The other methods weren't tested for that.", "PBEsol": 43.7, "LDA": 31.8, "HSE06": 31.9}]}, {"quantity": "the monoclinic phase's mean static permittivity", "methods_and_checks": ["DFT, for one domain at 0 K, from structures that the learned potential PET-MAD proposed. Each functional has its own relaxations. Against measurements, the static permittivity of stress-free cells in r²SCAN+rVV10 had errors of −31 to +145% (8 values) in HfO2 and its alloys and −11 to +27% (6 values) in ZrO2 and its alloys."], "members": [{"member": "n = 0 (Hf16Zr16O64)", "r²SCAN+rVV10": 18.5, "r²SCAN": 18.8, "PBEsol": 19.4, "LDA": 18.5, "HSE06": 18.1}, {"member": "n = 1 (Hf15Zr15YGaO63)", "r²SCAN+rVV10": 18.5, "r²SCAN": 18.8, "PBEsol": 19.4, "LDA": 18.5, "HSE06": 18.1}, {"member": "n = 2 (Hf14Zr14Y2Ga2O62)", "r²SCAN+rVV10": 19.0, "r²SCAN": 19.1, "PBEsol": 19.6, "LDA": 18.7, "HSE06": 18.1}], "agreement": {"margin": 0.2, "all methods": {"on_each_member's_sign": {"agree": 3, "disagree": 0}, "on_each_pair's_order": {"agree": 0, "disagree": 0, "too_close_to_tell": 3}}, "r²SCAN against r²SCAN+rVV10": {"on_each_member's_sign": {"agree": 3, "disagree": 0}, "on_each_pair's_order": {"agree": 2, "disagree": 0, "too_close_to_tell": 1}, "mean_difference": 0.233, "mean_absolute_difference_as_percent_of_the_mean_size": 1.3, "mean_absolute_difference_in_changes_between_members_as_percent_of_their_mean_size": 40.0}, "PBEsol against r²SCAN+rVV10": {"on_each_member's_sign": {"agree": 3, "disagree": 0}, "on_each_pair's_order": {"agree": 0, "disagree": 0, "too_close_to_tell": 3}, "mean_difference": 0.8, "mean_absolute_difference_as_percent_of_the_mean_size": 4.3, "mean_absolute_difference_in_changes_between_members_as_percent_of_their_mean_size": 60.0}, "LDA against r²SCAN+rVV10": {"on_each_member's_sign": {"agree": 3, "disagree": 0}, "on_each_pair's_order": {"agree": 0, "disagree": 0, "too_close_to_tell": 3}, "mean_difference": -0.1, "mean_absolute_difference_as_percent_of_the_mean_size": 0.5, "mean_absolute_difference_in_changes_between_members_as_percent_of_their_mean_size": 60.0}, "HSE06 against r²SCAN+rVV10": {"on_each_member's_sign": {"agree": 3, "disagree": 0}, "on_each_pair's_order": {"agree": 0, "disagree": 0, "too_close_to_tell": 3}, "mean_difference": -0.567, "mean_absolute_difference_as_percent_of_the_mean_size": 3.0, "mean_absolute_difference_in_changes_between_members_as_percent_of_their_mean_size": 100.0}}}]}